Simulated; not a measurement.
{"formula": "NH4CoPO4·H2O", "space_group": "Pnma", "property": "electric field gradients and quadrupole couplings", "method": {"name": "r²SCAN+U+rVV10 (U = 2.3 eV on Co)", "program": "dft", "known_error": "In our tests on 74 crystals, none a known magnet or with a U, 83 quadrupole couplings lay typically 10% from the measured ones, but small ones can be far off, and in four salts with nearly degenerate d orbitals Fe's Mössbauer splittings were mostly 1.6 to 3 times too large."}, "notes": ["The gradients are for atoms at rest. Vzz is the tensor's principal value of largest size. A coupling is the size of eQVzz/h, for the isotope's tabulated quadrupole moment Q (Stone, IAEA, INDC(NDS)-0833, 2021). A site's number counts its element's sites in the structure's order.", "The gradients are those of the magnetic state, whose order, uneven filling of the orbitals or slight distortion can give a site a gradient or an asymmetry that the structure's symmetry forbids. Where it makes a site's atoms differ, the largest is given. An NQR line leaves out the hyperfine field of that order, which would split it.", "Our tests had no ²H, and no ¹⁴N in a molecule. Where water or a CH₃, NH₃ or NH₄ group turns, a measured coupling is an average, and can be far smaller.", "The remaining notes are on the crystal's structure and ground state.", "In our tests on oxides, the gap in r²SCAN with a U missed measured ones by 0.5 eV on average, and was about as often too wide as too narrow.", "r²SCAN+U+rVV10 can choose the wrong magnetic order, or give one to a crystal that really has none."], "caution": "Some of these results are doubtful; see the notes after them.", "values": {"sites": {"N": {"Vzz_1e21_V_per_m2": 0.99, "asymmetry": 0.85, "isotope": "14N", "quadrupole_coupling_size_MHz": 0.487, "highest_NQR_line_MHz": 0.469}, "H1": {"Vzz_1e21_V_per_m2": 2.35, "asymmetry": 0.05, "isotope": "2H", "quadrupole_coupling_size_MHz": 0.162, "highest_NQR_line_MHz": 0.124}, "H2": {"Vzz_1e21_V_per_m2": 2.29, "asymmetry": 0.04, "isotope": "2H", "quadrupole_coupling_size_MHz": 0.158, "highest_NQR_line_MHz": 0.12}, "H3": {"Vzz_1e21_V_per_m2": 2.97, "asymmetry": 0.01, "isotope": "2H", "quadrupole_coupling_size_MHz": 0.205, "highest_NQR_line_MHz": 0.154}, "H4": {"Vzz_1e21_V_per_m2": 3.61, "asymmetry": 0.07, "isotope": "2H", "quadrupole_coupling_size_MHz": 0.249, "highest_NQR_line_MHz": 0.191}, "Co": {"Vzz_1e21_V_per_m2": 10.1, "asymmetry": 0.37, "Vzz_axis": "at 57° to its shortest bond (to O)", "isotope": "59Co", "quadrupole_coupling_size_MHz": 103, "highest_NQR_line_MHz": 21.7}, "P": {"Vzz_1e21_V_per_m2": -1.71, "asymmetry": 0.83}, "O1": {"Vzz_1e21_V_per_m2": -12.0, "asymmetry": 0.85, "isotope": "17O", "quadrupole_coupling_size_MHz": 7.41, "highest_NQR_line_MHz": 2.01}, "O2": {"Vzz_1e21_V_per_m2": 8.69, "asymmetry": 0.18, "isotope": "17O", "quadrupole_coupling_size_MHz": 5.38, "highest_NQR_line_MHz": 1.6}, "O3": {"Vzz_1e21_V_per_m2": 7.58, "asymmetry": 0.08, "isotope": "17O", "quadrupole_coupling_size_MHz": 4.69, "highest_NQR_line_MHz": 1.41}, "O4": {"Vzz_1e21_V_per_m2": 7.79, "asymmetry": 0.47, "isotope": "17O", "quadrupole_coupling_size_MHz": 4.83, "highest_NQR_line_MHz": 1.39}}}, "structure": {"cell": {"a": 17.42, "b": 5.594, "c": 4.752}, "sites": [["N", "4c", 0.014, 0.25, 0.2434], ["H", "4c", 0.4778, 0.25, 0.4315], ["H", "4c", 0.4818, 0.25, 0.071], ["H", "8d", 0.0472, 0.0982, 0.2408], ["H", "8d", 0.155, 0.1111, 0.8164], ["Co", "4c", 0.2371, 0.25, 0.3897], ["P", "4c", 0.3467, 0.25, 0.817], ["O", "4c", 0.1474, 0.25, 0.6947], ["O", "4c", 0.333, 0.25, 0.1319], ["O", "4c", 0.4335, 0.25, 0.7567], ["O", "8d", 0.1914, 0.5302, 0.1692]], "relaxed_in": "r²SCAN+U+rVV10 (U = 2.3 eV on Co)", "starting_structure": "a calculated one from the Materials Project"}, "ground_state": {"method": "r²SCAN+U+rVV10", "program": "dft", "energy_above_hull_meV_per_atom": 0, "magnetic_order": "antiferromagnetic"}, "notes_on_the_results": {"notes": ["By Löwdin's projections, Co's d orbitals hold 7.22 electrons, and dxy + dx²−y² − (dxz + dyz)/2 − dz² is +0.38, with z along the axis of Vzz. These counts move charge from anions to cations, so they compare only between sites with like neighbours, and to about 0.03 electron. A positive imbalance makes Vzz more positive, but uneven p orbitals, which aren't counted, often outweigh it.", "Where the asymmetry is near 1, Vzz's sign and axis say little.", "The remaining notes are on the crystal's structure and ground state.", "The electrons with a U may settle in several states, and this is the lowest that a search found in this cell."]}, "run_times": {"this_property": ["r²SCAN+U+rVV10 single point with electric field gradients (56 atoms, 100 k-points, spin-polarised): 1.9 min on 16 vCPUs (AMD EPYC).", "r²SCAN+U+rVV10 single point (56 atoms, 100 k-points, spin-polarised): 2.0 min on 16 vCPUs (AMD EPYC).", "Together these used 63 vCPU-minutes."]}}